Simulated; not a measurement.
{"formula": "YMgZn", "space_group": "P6_3/mmc", "property": "orbital make-up of the electronic states", "method": {"name": "r²SCAN, with Löwdin's projections of the states", "program": "our DFT code", "known_error": "In our tests on 61 crystals, our DFT code and VASP agreed within 0.05 eV on a centre and 1 point on a share nine times in ten, but another choice of orbitals often changes a share by 10 to 60% of itself, and typically moves a centre by 0.1 eV, or by 0.3 for an early metal's d and 0.7 for a metal's p."}, "notes": ["Our DFT code projects the states on free atoms' orbitals, made orthogonal by Löwdin's method, and our own script averages over energy, so counts and shares are approximate.", "A shell's centre is the mean energy of the middle 80% of its filled states, over all its element's atoms, and its marks are the means around their 10% and 90% points. Its count includes its share of the bonds, so a formally empty shell has one too.", "In our tests against measurement (in arXiv:1505.05245 and arXiv:2007.11150), r²SCAN put the d states of Zn and Cd 1.6 to 3.2 eV too high.", "Energies are from the Fermi level, and states are counted down to −17 eV. A shell may have gaps between its marks, so its centre is a mean and needn't be a level. Weight in a distant band can pull a mark far out, and the centre too.", "Densities of states are of both spins, and are converged to about 5%, except beside narrow peaks and in dips. Those at the Fermi level are averaged over about 0.1 eV, so beside a steep edge they take in its tail.", "The rest of the states lies in shells that aren't named, such as most elements' outer s, or in no orbital, as between the atoms. Most metals' empty p shells aren't projected on, so their neighbours' counts and shares take in part of that weight.", "The d shell of Y is wide enough to take in part of the neighbours' states, so its weight in the filled states and at the Fermi level can be too high."], "values": {"filled_shells": {"Y 4d": {"electrons_per_atom": 2.9, "centre_eV": -1.47, "lower_mark_eV": -4.1, "upper_mark_eV": -0.2}, "Zn 3d": {"electrons_per_atom": 9.9, "centre_eV": -7.19, "lower_mark_eV": -7.2, "upper_mark_eV": -7.1}}, "states_at_the_fermi_level_per_eV_per_atom": 0.58, "mean_states_per_eV_per_atom_in_ranges_from_the_fermi_level": {"−1.5 to 0 eV": 0.64, "−0.3 to 0 eV": 0.62, "0 to 0.3 eV": 0.61, "0 to 1.5 eV": 0.36}, "shares_at_the_fermi_level_percent": {"Y 4d": 70, "Zn 3d": 1, "the rest": 29}, "states_at_the_fermi_level_per_eV_per_atom_of_its_element": {"Y 4d": 1.22, "Zn 3d": 0.012}}, "structure": {"cell": {"a": 5.021, "c": 6.117}, "sites": [["Y", "2c", "1/3", "2/3", 0.25], ["Mg", "2a", 0, 0, 0], ["Zn", "2d", "1/3", "2/3", 0.75]], "relaxed_in": "r²SCAN", "starting_structure": "a calculated one from the Open Quantum Materials Database"}, "ground_state": {"method": "r²SCAN", "program": "our DFT code", "energy_above_hull_meV_per_atom": 21, "magnetic_order": "none"}, "notes_on_the_results": {"notes": ["Within 1.5 eV of the Fermi level the density of states, per eV and atom and averaged over about 0.1 eV, is highest (0.95) at −0.65 eV. It stays above half of that from −1.23 to +0.42 eV. Within 1.5 eV of the Fermi level it is lowest (0.20) at +0.80 eV.", "The remaining notes are on the crystal's structure and ground state.", "The crystal lies 21 meV per atom above another structure of this formula, one from the Materials Project in space group P-62m."]}, "run_times": {"this_property": ["Our DFT code, r²SCAN single point with density of states (6 atoms, 384 k-points, 2,475-point k-mesh for the density of states): 14 s on 4 vCPUs (AMD EPYC)."]}}